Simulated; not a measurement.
{"formula": "K2Si4O9", "space_group": "P6_3/m", "property": "relaxed structure and ground state", "method": {"name": "r²SCAN", "program": "VASP 6.6.1", "in_general": "The crystal is relaxed with density functional theory in VASP, a plane-wave PAW code, using r²SCAN, a meta-GGA functional, with spin. DFT starts from a learned potential's guess (PET-MAD or PET-OMat) where that lies near the starting structure, and from the starting structure too where the guess goes far. A few collinear magnetic orders are tried wherever a moment survives, and the relaxation keeps the starting symmetry unless such an order lowers it. All this is at 0 K, for perfectly ordered crystals, without zero-point energy, spin–orbit coupling, a Hubbard U or long-range dispersion forces. VASP gives the energies, forces and stresses, and our own optimiser moves the atoms and the cell, with the stress corrected for the finite cutoff."}, "values": {"volume_Å3_per_atom": 12.03, "density_g_per_cm3": 3.08, "formation_energy_eV_per_atom": -2.859, "cohesive_energy_eV_per_atom": 5.9, "band_gap_eV": 5.58, "least_direct_gap_eV": 5.9, "magnetic_order": "none"}, "structure": {"cell": {"a": 6.614, "c": 9.531}, "sites": [["K", "4f", "1/3", "2/3", 0.057], ["Si", "2b", 0, 0, 0], ["Si", "6h", 0.3652, 0.1306, 0.25], ["O", "6h", 0.4904, 0.4173, 0.25], ["O", "12i", 0.0211, 0.7894, 0.6061]], "relaxed_in": "r²SCAN", "starting_structure": "a measured one from the Crystallography Open Database", "before_relaxation": {"space_group": "P6_3/m", "cell": {"a": 6.612, "c": 9.51}, "sites": [["K", "4f", "1/3", "2/3", 0.0578], ["Si", "2b", 0, 0, 0], ["Si", "6h", 0.3653, 0.1319, 0.25], ["O", "6h", 0.4915, 0.4181, 0.25], ["O", "12i", 0.023, 0.7909, 0.6061]]}}, "measured": ["Measured at an unlisted temperature: a = 6.612 Å and c = 9.510 Å (Swanson and Prewitt, American Mineralogist 68, 581, 1983; COD 9000877). That crystal was made under high pressure. The relaxed volume is 0.3% larger. In the measured cell, the relaxed fractional coordinates put every atom within 0.02 Å of its measured place."], "notes_on_the_results": {"notes": ["Relaxed K₂Si₄O₉: space group P6_3/m, 30 atoms in the primitive cell, 12.03 Å³ per atom, 3.08 g/cm³", "Neighbours: K has 12 O at 2.78 to 3.30 Å. Si1 has 6 O at 1.78 Å [SiO₆ octahedron]. Si2 has 4 O (2 at 1.60, 1 at 1.65 and 1 at 1.66 Å) [SiO₄ tetrahedron, angles 104 to 119°]. O1 has 2 Si at 1.65 and 1.66 Å (134° apart) and 4 K (2 at 2.98 and 2 at 3.30 Å). O2 has 2 Si at 1.60 and 1.78 Å (141° apart) and 2 K at 2.78 and 3.00 Å. The shortest Si–Si distance is 3.05 Å, K–Si 3.41 Å and K–K 3.68 Å.", "Formation energy: −2.859 eV per atom, from bcc K (space group Im-3m), Si (space group Fd-3m) and O₂ molecules.", "Cohesive energy: 5.90 eV per atom, from free atoms. The elements' own are K 0.85, Si 4.67, O 2.81.", "Magnetism: no moments survive from a start with parallel spins.", "Band gap (r²SCAN): 5.58 eV, indirect, from M to Γ. The least direct gap is 5.90 eV, at Γ."]}, "run_times": {"this_calculation": ["The learned potential PET-MAD, first guess at the structure, which DFT may not use (30 atoms): 11 s on 4 vCPUs (AMD EPYC).", "VASP, r²SCAN single point (30 atoms, 18 k-points, spin-polarised, light settings): 5.7 min on 4 vCPUs (Intel Xeon).", "VASP, r²SCAN single point (30 atoms, 100 k-points): 2.8 min on 16 vCPUs (AMD EPYC).", "The learned potential PET-OMat, finite-difference Hessian to precondition DFT's relaxation (30 atoms): 12 s on 4 vCPUs (Intel Xeon).", "VASP, r²SCAN relaxation (30 atoms, 18 k-points, 2 steps): 2.9 min on 16 vCPUs (AMD EPYC).", "VASP, r²SCAN single point with band energies (30 atoms, 48 k-points, bands at 98 k-points): 11 min on 16 vCPUs (AMD EPYC).", "Together these used 4.8 vCPU-hours."]}}